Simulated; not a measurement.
{"formula": "Eu(OH)2·H2O", "space_group": "P2_1/m", "property": "band gap", "method": {"name": "HSE06, without phonons or spin–orbit coupling", "program": "our DFT code", "known_error": "In our tests on three rock-salt chalcogenides of divalent europium, HSE06's gap was 1 to 1.5 eV narrower than the measured one, and we have no test on its other compounds."}, "notes": ["With divalent europium this gap depends on the code: VASP's is usually about 0.3 eV narrower than our DFT code's.", "HSE06 with spin–orbit coupling isn't set up here for magnets.", "Coordinates of k are in the reciprocal axes of the conventional cell.", "The remaining notes are on the crystal's structure and ground state.", "r²SCAN can make the volume of a compound of divalent Eu 5% too small.", "Going by its formulas, the lowest mixture of competing phases holds more trivalent Eu than the crystal does. r²SCAN binds that ion too weakly, and so puts the crystal too low against that mixture, by up to about 80 meV per atom.", "r²SCAN can choose the wrong magnetic order in a metal."], "caution": "The crystal's structure or ground state is in some doubt; see the notes after the results.", "structure": {"cell": {"a": 6.107, "b": 3.95, "c": 6.611, "beta": 110.62}, "sites": [["Eu", "2e", 0.1348, 0.25, 0.2825], ["O", "2e", 0.1593, 0.25, 0.6909], ["O", "2e", 0.5842, 0.25, 0.3718], ["O", "2e", 0.8003, 0.25, 0.9281], ["H", "2e", 0.2143, 0.25, 0.8472], ["H", "2e", 0.6394, 0.25, 0.9187], ["H", "4f", 0.3354, 0.5539, 0.6671]], "relaxed_in": "r²SCAN", "starting_structure": "a guess, made by putting other elements into another crystal's structure, and relaxing or resizing it with learned potentials"}, "values": {"band_gap_eV": 1.74, "gap_type": "direct", "valence_top_at": "Γ", "conduction_bottom_at": "Γ", "least_direct_gap_eV": 1.74, "band_gap_with_spin_orbit_eV": null}, "ground_state": {"method": "r²SCAN", "program": "our DFT code", "energy_above_hull_meV_per_atom": 14, "band_gap_eV": 0.0, "magnetic_order": "ferromagnetic", "kind_of_order_is_decided_in_this_method": false}, "notes_on_the_results": {"notes": ["Both edges belong to the majority spin.", "The valence bands are as high at the zone-boundary point k = (0.5, 0, 0), to within 0.01 eV.", "The structure was relaxed as a metal's, since r²SCAN leaves it no gap.", "The remaining notes are on the crystal's structure and ground state.", "The crystal lies 14 meV per atom above another structure of this formula, one built by analogy in space group Pmc2_1.", "The magnetic order is undecided, since the lowest states are too close to rank with confidence.", "r²SCAN puts europium's filled 4f states too high, which often closes a gap, and then makes its magnetic order unreliable. In that functional the crystal's electrons nearly fill whole bands, so the real one may well be a semiconductor."]}, "run_times": {"this_property": ["Our DFT code, HSE06 single point with band energies (16 atoms, 96 k-points, bands at 6 k-points, spin-polarised): 49 s on 16 vCPUs (Intel Xeon)."]}}